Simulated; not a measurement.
{"formula": "La2Pt6ZnB", "space_group": "R-3m", "property": "relaxed structure and formation energy", "method": {"name": "r²SCAN", "program": "our DFT code", "known_error": "On alloys and other crystals with few anions or none in our tests, it missed measured formation enthalpies by 0.05 eV per atom and volumes by 1.5% on average. Its competing phases and elements may have used any of our builds. Put on one zero, their energies agreed within 0.13 meV per atom in nine of ten, but about one magnetic run in fifty ended in another state."}, "notes": ["A learned potential took the relaxation's first steps, and DFT finished it. No distortion of lower symmetry was looked for, except any that an order of spins or orbitals brings, so the crystal may be unstable against one.", "The values with spin–orbit coupling rest on a further run, with no atom moved. All the others leave it out. In our tests on six compounds, our DFT code and VASP differed by 0.01 eV per atom on average in the coupling's effect on the formation energy.", "The hull is built from a list of measured and predicted phases of these elements, in the same method. Most of those were relaxed by a learned potential and then loosely by DFT, which in a few left the potential's cell as it was.", "In our tests the cohesive energies of 22 transition metals missed by 0.4 eV per atom on average, and a compound carries its elements' errors in proportion.", "The states at the Fermi level are averaged over about 0.1 eV.", "Our list of phases has no other structure of this formula, so none was compared."], "values": {"formation_energy_eV_per_atom": -0.963, "energy_above_hull_meV_per_atom": 14, "cohesive_energy_eV_per_atom": 5.92, "band_gap_eV": 0.0, "states_at_fermi_level_per_eV_per_atom": 0.28, "unenhanced_sommerfeld_coefficient_mJ_per_K2_per_mol_of_atoms": 0.66, "density_g_per_cm3": 13.74, "volume_Å3_per_atom": 18.43, "magnetic_order": "none", "formation_energy_with_spin_orbit_eV_per_atom": -0.925, "band_gap_with_spin_orbit_eV": 0.0, "states_at_fermi_level_with_spin_orbit_per_eV_per_atom": 0.3, "dimensions_of_bonding": 3, "is_polar": false, "nearest_neighbours_Å": {"Pt–B": 2.11, "Pt–Zn": 2.58, "La–Pt": 3.05}, "neighbours": {"La": "9 Pt (6 at 3.05 and 3 at 3.44 Å), 3 Zn at 3.43 Å and 3 La at 3.80 Å", "Pt": "1 B at 2.11 Å, 1 Zn at 2.58 Å, 6 Pt (2 at 2.74, 2 at 2.96 and 2 at 3.01 Å) and 3 La (2 at 3.05 and 1 at 3.44 Å)", "Zn": "6 Pt at 2.58 Å and 6 La at 3.43 Å [icosahedron]", "B": "6 Pt at 2.11 Å [BPt₆ octahedron]"}, "lowest_mixture_of_other_formulas": [{"formula": "LaPt3B", "space_group": "P4mm", "share_of_atoms": 0.5, "formation_energy_eV_per_atom": -0.98, "structure_is_by_analogy": true}, {"formula": "La7Pt16", "space_group": "I-42m", "share_of_atoms": 0.256, "formation_energy_eV_per_atom": -1.148, "structure_is_by_analogy": true}, {"formula": "LaPt3Zn2", "space_group": "P6/mmm", "share_of_atoms": 0.133, "formation_energy_eV_per_atom": -0.927, "structure_is_by_analogy": true}, {"formula": "PtZn", "space_group": "P4/mmm", "share_of_atoms": 0.111, "formation_energy_eV_per_atom": -0.632, "structure_is_from": "the Materials Project"}], "energy_above_that_mixture_meV_per_atom": 14}, "structure": {"cell": {"a": 5.704, "c": 19.626}, "sites": [["La", "6c", 0, 0, 0.2852], ["Pt", "18h", 0.1602, 0.8398, 0.1037], ["Zn", "3a", 0, 0, 0], ["B", "3b", 0, 0, 0.5]], "relaxed_in": "r²SCAN", "before_relaxation": {"source": "a calculated one from the Alexandria database", "space_group": "R-3m", "cell": {"a": 5.739, "c": 19.802}, "sites": [["La", "6c", 0, 0, 0.2853], ["Pt", "18h", 0.1606, 0.8394, 0.1036], ["Zn", "3a", 0, 0, 0], ["B", "3b", 0, 0, 0.5]]}}, "notes_on_the_results": {"notes": ["The formation energy is relative to double hcp La, fcc Pt, hcp Zn and α-rhombohedral B.", "No lower state came from starting with parallel spins."]}, "run_times": {"relaxation_and_ground_state": ["The learned potential PET-MAD, first guess at the structure, which DFT may not use (10 atoms): 15 s on 4 vCPUs (AMD EPYC).", "Our DFT code, r²SCAN single point, 5 runs (10 atoms): from 10 s (196 k-points, light settings) to 25 s (675 k-points) on 4 vCPUs (AMD EPYC), summing to 76 s.", "Our DFT code, r²SCAN relaxation (10 atoms, 245 k-points, 6 steps): 9 s on 16 vCPUs (AMD EPYC).", "Our DFT code, r²SCAN single point with band energies (10 atoms, 245 k-points, bands at 154 k-points): 11 s on 16 vCPUs (AMD EPYC).", "Our DFT code, r²SCAN single point with density of states (10 atoms, 100 k-points, 800-point k-mesh for the density of states): 20 s on 4 vCPUs (AMD EPYC).", "Our DFT code, r²SCAN+SOC single point with density of states (10 atoms, 100 k-points, 800-point k-mesh for the density of states): 21 s on 16 vCPUs (AMD EPYC).", "Together these used 18 vCPU-minutes."]}}